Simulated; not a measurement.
{"formula": "ScPdPt2", "space_group": "P4/mmm", "property": "electric field gradients and quadrupole couplings", "method": {"name": "r²SCAN", "program": "our DFT code", "known_error": "These runs use's own PAW data, which differ from the ground state's."}, "notes": ["The gradients are for atoms at rest. Vzz is the tensor's principal value of largest size. A coupling is the size of eQVzz/h, for the isotope's tabulated quadrupole moment Q (Stone, IAEA, INDC(NDS)-0833, 2021).", "Spin–orbit coupling is left out, which can move the gradients at and beside Pt. In our tests it moved some heavy elements' by next to nothing, and Bi's in Bi₂Se₃ by over half.", "We haven't compared a gradient at Pt with measurement, so the known error doesn't cover it."], "caution": "Some of these results are doubtful; see the notes after them.", "structure": {"cell": {"a": 3.967, "c": 3.996}, "sites": [["Sc", "1a", 0, 0, 0], ["Pd", "1c", 0.5, 0.5, 0], ["Pt", "2e", 0, 0.5, 0.5]], "relaxed_in": "r²SCAN", "starting_structure": "a calculated one from the Alexandria database"}, "values": {"sites": {"Sc": {"Vzz_1e21_V_per_m2": -0.79, "asymmetry": 0.0, "isotope": "45Sc", "quadrupole_coupling_size_MHz": 4.19, "highest_NQR_line_MHz": 0.897}, "Pd": {"Vzz_1e21_V_per_m2": -5.01, "asymmetry": 0.0, "isotope": "105Pd", "quadrupole_coupling_size_MHz": 79.9, "highest_NQR_line_MHz": 24.0}, "Pt": {"Vzz_1e21_V_per_m2": -10.4, "asymmetry": 0.28, "Vzz_axis": "at right angles to c"}}}, "ground_state": {"method": "r²SCAN", "program": "our DFT code", "energy_above_hull_meV_per_atom": 0, "magnetic_order": "none"}, "notes_on_the_results": {"notes": ["By Löwdin's projections in our DFT code, Pt's d orbitals hold 9.03 electrons, and dxy + dx²−y² − (dxz + dyz)/2 − dz² is +0.05, with z along the axis of Vzz. These counts move charge from anions to cations, so they compare only between sites with like neighbours, and to about 0.03 electron. A positive imbalance makes Vzz more positive, but uneven p orbitals, which aren't counted, often outweigh it.", "The gradient at Pd and Pt is what is left of large parts that cancel. In our repeats of gradients over 0.3 × 10²¹ V/m² that passed our other checks, our DFT code's and VASP's sizes differed by over a quarter at 3 of 36 sites of Pd.", "At Sc and Pd, a coarser mesh of k-points may change the gradient by up to a quarter, or by 0.04 × 10²¹ V/m² where it is small."]}, "run_times": {"this_property": ["Our DFT code, r²SCAN single point with electric field gradients (4 atoms, 15,876 k-points): 79 s on 4 vCPUs (Intel Xeon).", "Our DFT code, r²SCAN single point with electric field gradients on a coarser k-mesh as a check (4 atoms, 6,300 k-points): 54 s on 4 vCPUs (Intel Xeon).", "Our DFT code, r²SCAN single point (4 atoms, 3,168 k-points): 21 s on 4 vCPUs (AMD EPYC).", "Together these used 10 vCPU-minutes."]}}